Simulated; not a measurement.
{"series": "Permittivity and gap: perovskite CaTiO₃ with 4 La for Ca and 4 M for Ti in 8 formula units, with its cations in a quasi-random order, stress-free", "what_changes": "M", "about": "These values are gathered from the members' own records, and the series may have further members that aren't given here. A pair of members is compared in the methods that have both. The methods disagree on it if two put it in opposite orders, each by more than any stated margin, and it's otherwise too close to tell if one is within that margin. Signs are counted likewise. A percentage is null where the mean size is within the margin. Agreement between methods doesn't show that they're right.", "quantities": [{"quantity": "1000 over the mean static permittivity", "methods_and_checks": ["DFT in VASP at 0 K, in small ordered cells, from structures that the learned potential PET-MAD proposed. Each functional has its own relaxations. A ferroelectric cell's permittivity is that of one frozen domain. So a dopant or strain that makes it more polar can lower it here, and yet raise it at room temperature, by bringing the Curie point nearer. No such permittivity has a check against measurements. Of the checks against measurements that bear on such cells, r²SCAN+rVV10 passed 2 and missed 3, as the members' records say. It missed the check of changes with doping and alloying. A doped cell is one arrangement in one shape of cell, either of which can decide the sign of a change. Undoped CaTiO₃'s permittivity in r²SCAN+rVV10 is about 290 to 590 along its axes, against a measured 170 at room temperature (quoted by Železný and others)."], "members": [{"member": "Al", "note": "As the cell repeats, its added La and Al atoms form an endless network of sites under 4 Å apart. By formal charges, its ions' shifts give a polarisation in µC/cm² of 0.8 in r²SCAN+rVV10, 1.1 in PBEsol and 0.8 in the LDA. Its own record lists a doubt.", "r²SCAN+rVV10": 22.6, "PBEsol": 20.9, "LDA": 24.2}, {"member": "Ga", "note": "As the cell repeats, its added La and Ga atoms form an endless network of sites under 4 Å apart. By formal charges, its ions' shifts give a polarisation in µC/cm² of 1 in r²SCAN+rVV10, 1.5 in PBEsol and 0.9 in the LDA. Its own record lists a doubt.", "r²SCAN+rVV10": 15.6, "PBEsol": 13.3, "LDA": 19.2}, {"member": "Sc", "note": "As the cell repeats, its added La and Sc atoms form an endless network of sites under 4 Å apart. By formal charges, its ions' shifts give a polarisation in µC/cm² of 4.9 in r²SCAN+rVV10, 6.2 in PBEsol and 3.7 in the LDA. Its own record lists a doubt.", "r²SCAN+rVV10": 11.2, "PBEsol": 17.6, "LDA": 9.1}], "agreement": {"margin": 0.4, "all methods": {"on_each_member's_sign": {"agree": 3, "disagree": 0}, "on_each_pair's_order": {"agree": 2, "disagree": 1}}, "PBEsol against r²SCAN+rVV10": {"on_each_member's_sign": {"agree": 3, "disagree": 0}, "on_each_pair's_order": {"agree": 2, "disagree": 1}, "mean_difference": 0.8, "mean_absolute_difference_as_percent_of_the_mean_size": 21.1, "mean_absolute_difference_in_changes_between_members_as_percent_of_their_mean_size": 76.3}, "LDA against r²SCAN+rVV10": {"on_each_member's_sign": {"agree": 3, "disagree": 0}, "on_each_pair's_order": {"agree": 3, "disagree": 0}, "mean_difference": 1.03, "mean_absolute_difference_as_percent_of_the_mean_size": 14.8, "mean_absolute_difference_in_changes_between_members_as_percent_of_their_mean_size": 50.0}}}, {"quantity": "the permittivity between fields of ±1 MV/cm along the most polarisable axis", "methods_and_checks": ["DFT in VASP at 0 K, in small ordered cells, from structures that the learned potential PET-MAD proposed. Each functional has its own relaxations. Of the checks against measurements that bear on such cells, r²SCAN+rVV10 passed none and missed 1, as the members' records say. A doped cell is one arrangement in one shape of cell, either of which can decide the sign of a change."], "members": [{"member": "Al", "note": "As the cell repeats, its added La and Al atoms form an endless network of sites under 4 Å apart. Its own record lists a doubt.", "r²SCAN+rVV10": 47.0, "PBEsol": 50.4, "LDA": 43.9}, {"member": "Ga", "note": "As the cell repeats, its added La and Ga atoms form an endless network of sites under 4 Å apart. Its own record lists a doubt.", "r²SCAN+rVV10": 66.6, "PBEsol": 75.0, "LDA": 58.8}, {"member": "Sc", "note": "As the cell repeats, its added La and Sc atoms form an endless network of sites under 4 Å apart. The field switches it in r²SCAN+rVV10 and PBEsol. Its own record lists a doubt.", "r²SCAN+rVV10": 84.4, "PBEsol": 90.0, "LDA": 76.2}], "agreement": {"margin": 2.3, "all methods": {"on_each_member's_sign": {"agree": 3, "disagree": 0}, "on_each_pair's_order": {"agree": 3, "disagree": 0}}, "PBEsol against r²SCAN+rVV10": {"on_each_member's_sign": {"agree": 3, "disagree": 0}, "on_each_pair's_order": {"agree": 3, "disagree": 0}, "mean_difference": 5.8, "mean_absolute_difference_as_percent_of_the_mean_size": 8.8, "mean_absolute_difference_in_changes_between_members_as_percent_of_their_mean_size": 13.4}, "LDA against r²SCAN+rVV10": {"on_each_member's_sign": {"agree": 3, "disagree": 0}, "on_each_pair's_order": {"agree": 3, "disagree": 0}, "mean_difference": -6.37, "mean_absolute_difference_as_percent_of_the_mean_size": 9.6, "mean_absolute_difference_in_changes_between_members_as_percent_of_their_mean_size": 13.6}}}, {"quantity": "the gap, in eV", "methods_and_checks": ["DFT in VASP at 0 K, in small ordered cells, from structures that the learned potential PET-MAD proposed. Each functional has its own relaxations, but for the hybrids and any G₀W₀, which are on the r²SCAN+rVV10 structures. Of the checks against measurements that bear on such cells, HSE06 passed 1 and missed none, as the members' records say. A doped cell is one arrangement in one shape of cell, either of which can decide the sign of a change."], "members": [{"member": "Al", "note": "As the cell repeats, its added La and Al atoms form an endless network of sites under 4 Å apart. Its own record lists a doubt.", "r²SCAN+rVV10": 2.82, "PBEsol": 2.49, "LDA": 2.5, "HSE06": 4.0, "dielectric-dependent hybrid": 4.19}, {"member": "Ga", "note": "As the cell repeats, its added La and Ga atoms form an endless network of sites under 4 Å apart. Its own record lists a doubt.", "r²SCAN+rVV10": 3.04, "PBEsol": 2.69, "LDA": 2.68, "HSE06": 4.23, "dielectric-dependent hybrid": 4.36}, {"member": "Sc", "note": "As the cell repeats, its added La and Sc atoms form an endless network of sites under 4 Å apart. Its own record lists a doubt.", "r²SCAN+rVV10": 2.9, "PBEsol": 2.55, "LDA": 2.42, "HSE06": 4.09, "dielectric-dependent hybrid": 4.21}], "agreement": {"margin": 0.02, "all methods": {"on_each_member's_sign": {"agree": 3, "disagree": 0}, "on_each_pair's_order": {"agree": 2, "disagree": 1}}, "PBEsol against r²SCAN+rVV10": {"on_each_member's_sign": {"agree": 3, "disagree": 0}, "on_each_pair's_order": {"agree": 3, "disagree": 0}, "mean_difference": -0.343, "mean_absolute_difference_as_percent_of_the_mean_size": 11.8, "mean_absolute_difference_in_changes_between_members_as_percent_of_their_mean_size": 9.1}, "LDA against r²SCAN+rVV10": {"on_each_member's_sign": {"agree": 3, "disagree": 0}, "on_each_pair's_order": {"agree": 2, "disagree": 1}, "mean_difference": -0.387, "mean_absolute_difference_as_percent_of_the_mean_size": 13.2, "mean_absolute_difference_in_changes_between_members_as_percent_of_their_mean_size": 72.7}, "HSE06 against r²SCAN+rVV10": {"on_each_member's_sign": {"agree": 3, "disagree": 0}, "on_each_pair's_order": {"agree": 3, "disagree": 0}, "mean_difference": 1.19, "mean_absolute_difference_as_percent_of_the_mean_size": 40.6, "mean_absolute_difference_in_changes_between_members_as_percent_of_their_mean_size": 4.5}, "dielectric-dependent hybrid against r²SCAN+rVV10": {"on_each_member's_sign": {"agree": 3, "disagree": 0}, "on_each_pair's_order": {"agree": 2, "disagree": 0, "too_close_to_tell": 1}, "mean_difference": 1.33, "mean_absolute_difference_as_percent_of_the_mean_size": 45.7, "mean_absolute_difference_in_changes_between_members_as_percent_of_their_mean_size": 27.3}}}]}